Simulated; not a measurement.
{"property": "core-level binding energies and their shifts (XPS)", "surface": "bare monoclinic ZrO₂(-111)", "species": "Ta(NMe2)5 (pentakis(dimethylamido)tantalum), adsorbed whole. Its Ta is bonded to 1 O of the surface; 2 of its N are each bonded to 1 Zr of the surface.", "structure_from": "r²SCAN+rVV10 in our DFT code relaxed it, after a search with a learned potential. It's the lowest structure found in which the adsorbate stays whole, and its reactions, which may lead lower, weren't searched for. In that functional it lies at -2.38 eV from the clean slab and the free adsorbate.", "series": ["Core levels after adsorption of compounds of Ta on bare monoclinic ZrO₂(-111), changing the ligands", "Core levels after adsorption of Ta(NMe2)5 on bare oxides, changing the oxide", "Core levels after adsorption of Ta(NMe2)5 on monoclinic ZrO₂(-111), changing how the surface is ended"], "slab": "The slab was cut from the bulk crystal, with 3 trilayers, of which the lowest is held. Its back is bare and relaxed. Here its cell has 72 O, 36 Zr, Ta, 10 C, 5 N and 30 H in all, on 1.33 nm², which makes 0.75 of the added species per nm².", "definition": "A binding energy is the energy that takes one electron out of that atom's core shell, with the other electrons relaxed and the nuclei held, as in the main line of an X-ray photoelectron spectrum (XPS). It counts from the clean face's vacuum level, with the substrate's own lines held where they are on the clean face, as spectra are aligned in practice. A measured spectrum counts from the sample's Fermi level, and so lies several eV lower, so it's the distances between the lines here, the substrate's included, that compare with one. A shift is this line less the other, so that a positive one is a higher binding energy. Its initial-state part is the change in the depth of the shell's Kohn–Sham level without a hole, and its final-state part is the rest, which is negative where the hole is better screened. Satellites, multiplets and vibrations are left out.", "method": "Plane-wave PAW DFT in VASP 6.6.1, in r²SCAN, HSE06 and PBEsol, all on that one structure, with a cutoff of 450 eV, real-space projectors, Gaussian smearing of 0.05 eV, the Γ point, and the Coulomb kernel cut off across the vacuum. The PAW files are O, Zr_sv, Ta_pv, C, N_GW and H. Each energy is the difference of two self-consistent total energies, with and without the hole (ΔSCF). The hole is spherical and has no spin, and the rest of the core is frozen. The runs have no spin. The electron leaves the slab. Our own classical correction turns the thin slab, with a hole in every cell, into a thick solid with one hole. It treats the hole as a charge in a layered dielectric (after Komsa and Pasquarello, Phys. Rev. Lett. 110, 095505, 2013), whose permittivity is the slab's own answer to a field in r²SCAN. With a hole the bands' fillings are held, with few or no empty bands, so VASP's warnings of too few bands and of their order are expected. The energy is minimised until a step gains under 3 meV, or for at most 16 steps (twice, if those still gain over 30), in PBEsol from the ground state's orbitals, and then in each other functional from the last one's. That aims at the state which grows out of the ground state, though where the hole pulls an empty level down, electrons can drift into it. Charges are Bader's, from critic2, and count the hole's own. They're only a rough guide to a shift, since a hole makes its atom's basin swell, and the border between two atoms of one element moves easily. So a species' gain of Bader electrons overstates what the hole draws from the slab, most of all where its atom is bonded to the surface. A bond here is a distance within about 0.4 Å of the sum of two covalent radii.", "scale": "The calculation gives only differences, so each functional is made to match one measured line of each element, which no shift depends on: Ta 4f7/2 at 21.6 eV from the Fermi level in tantalum (as given by the X-Ray Data Booklet), with HSE06 made to match r²SCAN on TaCl5 gas instead; N 1s at 405.52 eV in NH3 gas (as given by Jana and Herbert, 2023); C 1s at 290.84 eV in CH4 gas (as given by Wang and Chong, 2025); Zr 3d5/2 at 178.8 eV from the Fermi level in zirconium (as given by the X-Ray Data Booklet), with HSE06 made to match r²SCAN on ZrCl4 gas instead; O 1s at 539.9 eV in H2O gas (as given by Ozaki et al., 2016). ", "known_errors": "Our lab check was on OH, water and small molecules on oxides, half of them on TiO₂. r²SCAN missed 14 measured shifts between two lines of one element in one sample by 0.30 eV on average, or 11% of their mean size (HSE06 by 0.31 eV and PBEsol by 0.29 eV), and by 1.1 at most, and had the right sign in 14 of the 14 of 0.2 eV or more. It missed 4 distances between lines of unlike elements by 0.34 eV on average, or 0.16% (HSE06 by 0.26 eV and PBEsol by 0.53 eV), and by 0.5 at most. That met our own marks. It had no case like this one, with such a species on this sort of substrate, so these values' errors may be larger. A transition metal's own line in a compound is less sure: r²SCAN missed 6 measured shifts of Ti, Cr, Fe and Co between gases by 0.45 eV on average, or 18% (HSE06 by 0.30 eV). The scale of Ta and Zr is set in a metallic crystal, and carries over to other materials less well. On such scales r²SCAN's binding energies of gases were off from measurements by -0.1 to +0.1 eV for Sn, -1.2 to -0.3 eV for Ti, -1.1 to -0.3 eV for Cr, +0.3 to +0.4 eV for Fe and +0.2 to +0.9 eV for Co (at most 0.3%), and no other element was tested. A distance between such a line and another element's has that error too, and shifts between like compounds should be surer. On the molecules by which we chose the PAW files, r²SCAN's shifts differed on average from those of all-electron PySCF, whose whole core relaxes, by 0.19 eV for Ta (6%; 3 molecules; 0.07 eV in the final-state part alone), 0.04 eV for N (1%; 8 molecules; 0.02 eV in the final-state part alone), 0.05 eV for C (1%; 10 molecules; 0.03 eV in the final-state part alone), 0.05 eV for Zr (2%; 4 molecules; 0.05 eV in the final-state part alone) and 0.03 eV for O (2%; 8 molecules; 0.05 eV in the final-state part alone). In tests on a few insulators and semiconductors, a line moved by 0.03 eV on average and 0.16 at most with the holes twice as far apart, at the same coverage (21 holes, in PBEsol); by 0.03 eV on average and 0.10 at most with a thicker slab (9 holes, in PBEsol); by 0.01 eV on average and 0.08 at most with a finer k-mesh (15 holes, in PBEsol); by 0.03 eV on average and 0.13 at most with a cutoff of 600 eV and exact projectors (9 holes, in r²SCAN). Between our thin slabs of one compound, the distance of the substrate's own lines from each other varies by up to about 0.4 eV (0.7 in SrTiO₃). No shift of a surface species from a free molecule was checked against measurements, and such a one also has the error of the face's vacuum level. The lines are for this coverage, and include the field of the species in the other cells. In three PBEsol tests outside metals, a quarter of the coverage moved a line by 0.14 to 0.37 eV, or 14 to 27% of the species' change to the vacuum level. A line also depends on its structure: bonds 0.02 Å shorter moved one molecule's Hf 4f by 0.22 eV.", "doubts_on_the_structure": ["It counts as whole, but has 2 Ta–N bonds stretched by over 18%, and so has gone part of the way to a reaction."], "substrate": {"about": "Its own lines are of a hole on one atom near the clean slab's middle, which is only 4 Å under its outermost atoms, moved by their initial-state shifts to the mean of that element's atoms there.", "binding_energy_eV": {"Zr 3d5/2": {"r²SCAN": 186.73, "HSE06": 186.76, "PBEsol": 186.43}, "O 1s": {"r²SCAN": 535.15, "HSE06": 535.18, "PBEsol": 535.34}}, "standard_deviation_of_those_atoms'_levels_in_r²SCAN_eV": {"Zr": 0.09, "O": 0.29}, "electronic_permittivity_in_the_slab's_middle_in_r²SCAN": 4.9, "change_of_the_vacuum_level_from_the_clean_face's_in_r²SCAN_eV": -0.88}, "lines": [{"line": "Ta 4f7/2", "atom": "Ta1", "which_is": "Ta in Ta(NMe2)5, bonded to 5 N, and to O of the surface", "atoms_like_it_with_itself": 1, "bond_lengths_ang": {"N": [2.01, 2.02, 2.04, 2.43, 2.45], "surface O": [1.98]}, "height_over_the_clean_face's_outermost_heavy_atom_ang": 2.0, "binding_energy_eV": {"r²SCAN": 30.22, "HSE06": 30.22, "PBEsol": 29.69}, "shifts": [{"from": "free Ta(NMe2)5's Ta bonded to 5 N", "eV": {"r²SCAN": 0.84, "HSE06": 0.88, "PBEsol": 0.8}, "initial-state_part_in_r²SCAN_eV": 1.83, "final-state_part_in_r²SCAN_eV": -0.99}], "in_r²SCAN": {"bader_charge_without_and_with_the_hole_e": [2.66, 2.38], "species'_gain_of_bader_electrons_with_the_hole": 0.28, "correction_for_the_hole's_images_already_included_eV": 2.77}}, {"line": "N 1s", "atom": "N2", "which_is": "N in Ta(NMe2)5, bonded to 2 C and Ta, and to Zr of the surface", "atoms_like_it_with_itself": 2, "bond_lengths_ang": {"C": [1.48, 1.48], "Ta": [2.45], "surface Zr": [2.36]}, "height_over_the_clean_face's_outermost_heavy_atom_ang": 1.3, "binding_energy_eV": {"r²SCAN": 402.64, "HSE06": 402.73, "PBEsol": 402.8}, "shifts": [{"from": "free Ta(NMe2)5's N bonded to 2 C and Ta (the mean of 5 such atoms, at 402.88 eV in r²SCAN, which lie from 402.74 to 403.32)", "eV": {"HSE06": -0.22, "PBEsol": -0.25}, "initial-state_part_in_r²SCAN_eV": 0.82, "final-state_part_in_r²SCAN_eV": -1.06}], "in_r²SCAN": {"bader_charge_without_and_with_the_hole_e": [-1.26, -1.19], "species'_gain_of_bader_electrons_with_the_hole": 0.2, "range_of_the_like_atoms'_initial-state_shifts_from_this_one_eV": [0.0, 0.17], "correction_for_the_hole's_images_already_included_eV": 2.65}}, {"line": "C 1s", "atom": "C3", "which_is": "C in Ta(NMe2)5, bonded to 3 H and N", "atoms_like_it_with_itself": 9, "bond_lengths_ang": {"H": [1.09, 1.1, 1.1], "N": [1.47]}, "height_over_the_clean_face's_outermost_heavy_atom_ang": 1.6, "binding_energy_eV": {"r²SCAN": 290.31, "HSE06": 290.36, "PBEsol": 290.27}, "shifts": [{"from": "free Ta(NMe2)5's C bonded to 3 H and N", "eV": {"r²SCAN": -0.36, "HSE06": -0.33, "PBEsol": -0.38}, "initial-state_part_in_r²SCAN_eV": 0.91, "final-state_part_in_r²SCAN_eV": -1.27}], "in_r²SCAN": {"bader_charge_without_and_with_the_hole_e": [0.36, -0.78], "species'_gain_of_bader_electrons_with_the_hole": 0.14, "range_of_the_like_atoms'_initial-state_shifts_from_this_one_eV": [-0.5, 0.11], "correction_for_the_hole's_images_already_included_eV": 2.65}}, {"line": "C 1s", "atom": "C4", "which_is": "C in Ta(NMe2)5, bonded to 3 H and N", "atoms_like_it_with_itself": 1, "bond_lengths_ang": {"H": [1.09, 1.1, 1.1], "N": [1.43]}, "height_over_the_clean_face's_outermost_heavy_atom_ang": 1.6, "binding_energy_eV": {"r²SCAN": 290.76, "HSE06": 290.8, "PBEsol": 290.67}, "shifts": [{"from": "free Ta(NMe2)5's C bonded to 3 H and N", "eV": {"r²SCAN": 0.09, "HSE06": 0.12, "PBEsol": 0.02}, "initial-state_part_in_r²SCAN_eV": 1.42, "final-state_part_in_r²SCAN_eV": -1.33}], "in_r²SCAN": {"bader_charge_without_and_with_the_hole_e": [0.42, -0.73], "species'_gain_of_bader_electrons_with_the_hole": 0.13, "correction_for_the_hole's_images_already_included_eV": 2.66}}, {"line": "N 1s", "atom": "N5", "which_is": "N in Ta(NMe2)5, bonded to 2 C and Ta", "atoms_like_it_with_itself": 3, "bond_lengths_ang": {"C": [1.43, 1.46], "Ta": [2.02]}, "height_over_the_clean_face's_outermost_heavy_atom_ang": 2.4, "binding_energy_eV": {"r²SCAN": 403.13, "HSE06": 403.15, "PBEsol": 403.28}, "shifts": [{"from": "free Ta(NMe2)5's N bonded to 2 C and Ta (the mean of 5 such atoms, at 402.88 eV in r²SCAN, which lie from 402.74 to 403.32)", "eV": {"HSE06": 0.21, "PBEsol": 0.22}, "initial-state_part_in_r²SCAN_eV": 1.27, "final-state_part_in_r²SCAN_eV": -1.03}], "in_r²SCAN": {"bader_charge_without_and_with_the_hole_e": [-1.24, -1.19], "species'_gain_of_bader_electrons_with_the_hole": 0.18, "range_of_the_like_atoms'_initial-state_shifts_from_this_one_eV": [-0.19, 0.02], "correction_for_the_hole's_images_already_included_eV": 2.75}}, {"line": "Zr 3d5/2", "atom": "Zr6", "which_is": "surface Zr bonded to 6 O, and to N of the species", "atoms_like_it_with_itself": 2, "bond_lengths_ang": {"O": [2.11, 2.13, 2.19, 2.2, 2.22, 2.22], "species N": [2.34]}, "height_over_the_clean_face's_outermost_heavy_atom_ang": -0.8, "binding_energy_eV": {"r²SCAN": 186.57, "HSE06": 186.61, "PBEsol": 186.25}, "shifts": [{"from": "the substrate's own line", "eV": {"r²SCAN": -0.16, "HSE06": -0.16, "PBEsol": -0.17}, "initial-state_part_in_r²SCAN_eV": -0.08, "final-state_part_in_r²SCAN_eV": -0.08}], "in_r²SCAN": {"bader_charge_without_and_with_the_hole_e": [2.65, 2.67], "range_of_the_like_atoms'_initial-state_shifts_from_this_one_eV": [0.0, 0.06], "correction_for_the_hole's_images_already_included_eV": 2.47}}, {"line": "O 1s", "atom": "O7", "which_is": "surface O bonded to 2 Zr, and to Ta of the species", "atoms_like_it_with_itself": 1, "bond_lengths_ang": {"Zr": [2.15, 2.22], "species Ta": [1.98]}, "height_over_the_clean_face's_outermost_heavy_atom_ang": 0.1, "binding_energy_eV": {"r²SCAN": 534.99, "HSE06": 534.98, "PBEsol": 535.13}, "shifts": [{"from": "the substrate's own line", "eV": {"r²SCAN": -0.16, "HSE06": -0.19, "PBEsol": -0.21}, "initial-state_part_in_r²SCAN_eV": -0.15, "final-state_part_in_r²SCAN_eV": -0.01}], "in_r²SCAN": {"bader_charge_without_and_with_the_hole_e": [-1.28, -0.8], "correction_for_the_hole's_images_already_included_eV": 2.58}}], "agreement_of_the_functionals": {"shifts_whose_sign_they_agree_on": 6, "shifts_whose_sign_they_disagree_on": 0, "other_shifts_within_0.1_eV_of_zero_in_one_or_more": 1, "their_mean_span": "0.05 eV, or 17% of the shifts' mean size"}, "clean_face's_top_atoms'_binding_energies_in_r²SCAN_eV": ["O bonded to 2 Zr, 0.0 Å deep: 534.21", "Zr bonded to 6 O, 1.4 Å deep: 186.75", "O bonded to 3 Zr, 0.4 Å deep: 534.88", "Zr bonded to 7 O, 1.4 Å deep: 186.50", "O bonded to 4 Zr, 2.1 Å deep: 535.05", "O bonded to 3 Zr, 0.9 Å deep: 534.73", "O bonded to 3 Zr, 2.5 Å deep: 534.99"], "structure": {"about": "In Å, with z along the outward normal. The atoms with lines are numbered, and the rest of the species and the slab's nearest atoms follow.", "cell_ang": [[11.97, 0.0, 0.0], [-4.981, 11.115, 0.0], [0.0, 0.0, 25.0]], "atoms": ["Ta1 0.00 0.00 0.00", "N2 -1.25 -1.99 -0.68", "C3 -3.15 1.64 -0.43", "C4 2.00 -2.34 -0.46", "N5 1.57 -1.23 0.34", "Zr6 -1.19 1.69 -2.83", "O7 0.42 0.51 -1.87", "C 1.15 2.08 2.04", "N 1.13 1.50 0.71", "C 2.17 2.13 -0.08", "H 0.97 3.16 1.99", "H 0.39 1.62 2.67", "H 2.13 1.94 2.51", "H 2.23 1.69 -1.07", "H 3.15 2.02 0.40", "H 1.99 3.22 -0.17", "N -1.68 1.68 -0.54", "C -1.28 2.97 0.06", "H -3.59 2.56 -0.82", "H -3.50 1.55 0.60", "H -3.57 0.79 -0.97", "H -0.28 3.25 -0.25", "H -1.30 2.93 1.16", "H -1.98 3.76 -0.24", "C 2.61 -0.96 1.32", "H 2.05 -3.29 0.10", "H 3.01 -2.15 -0.84", "H 1.31 -2.46 -1.30", "H 2.28 -0.23 2.06", "H 3.52 -0.60 0.83", "H 2.87 -1.89 1.85", "C -1.93 0.48 2.46", "N -0.84 -0.25 1.84", "C -0.38 -1.25 2.80", "H -2.18 1.37 1.91", "H -1.65 0.79 3.48", "H -2.83 -0.14 2.55", "H -1.21 -1.90 3.10", "H 0.41 -1.86 2.38", "H -0.01 -0.76 3.71", "C -0.89 -3.28 -0.05", "C -2.61 -1.73 -0.13", "H -0.04 -3.76 -0.53", "H -0.67 -3.16 1.01", "H -1.72 -3.98 -0.13", "H -3.37 -2.37 -0.59", "H -2.63 -1.93 0.95", "H -2.89 -0.69 -0.27", "O -0.10 0.86 -4.44", "O 0.25 3.26 -2.85", "Zr 1.59 -0.16 -3.55", "O -2.23 3.60 -2.57", "O -2.95 1.74 -4.15", "O -2.28 -0.23 -2.66", "O 0.34 -1.77 -3.33", "Zr -1.68 -2.29 -2.98", "O -0.41 -4.11 -2.92", "Zr 1.48 -3.59 -3.50", "O -2.89 -3.95 -2.46", "O -8.56 -0.17 -2.47", "O 3.39 -4.02 -2.63", "Zr 4.61 -2.09 -2.92", "Zr -4.18 0.14 -3.47", "O -5.19 4.42 -2.04", "O 4.03 3.42 -2.55", "O 2.58 1.81 -3.96", "Zr -4.12 3.63 -3.51", "O 6.11 -3.00 -2.01", "O -5.33 1.95 -3.26", "Zr 2.15 3.82 -3.44", "Zr -7.35 1.38 -3.18", "O 2.72 -1.98 -4.17"]}, "run_times": ["the ground state of a slab in VASP, in PBEsol and then r²SCAN and then HSE06, with its answer to a field (154 atoms): 6,518 s on 16 vCPUs (AMD EPYC).", "a core hole of a slab in VASP, in PBEsol and then r²SCAN and then HSE06, 7 runs (154 atoms): 1,957 to 3,270 s each on 16 vCPUs (AMD EPYC, Intel Xeon)."]}